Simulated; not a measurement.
{"formula": "Sr2B2S5", "space_group": "P1", "property": "piezoelectric response", "method": {"name": "r²SCAN+rVV10, from the Berry phases and stresses of strained cells, the Born charges and the vibrations at Γ, at 0 K, with the response to a field in r²SCAN", "program": "dft", "known_error": "In our tests of r²SCAN on three crystals like wurtzite, d₃₃ was 2 to 20% from the measured one, and a soft crystal's coefficients, or those whose electrons' and atoms' parts largely cancel, can be much further off."}, "notes": ["The coefficients are the independent ones of one domain, in Voigt's notation, with x along a and y in the plane of a and b. e is for a held strain, and d for a free crystal. Both change sign in the inverted crystal.", "The remaining notes are on the crystal's structure and ground state.", "The gap in r²SCAN+rVV10 is typically 20 to 30% too narrow, by our tests."], "structure": {"cell": {"a": 5.571, "b": 6.089, "c": 7.949, "alpha": 100.59, "beta": 106.74, "gamma": 113.4}, "sites": [["Sr", "1a", 0, 0, 0], ["Sr", "1a", 0.3558, 0.8007, 0.4307], ["B", "1a", 0.2128, 0.2669, 0.5973], ["B", "1a", 0.2888, 0.6614, 0.9748], ["S", "1a", -0.0006, 0.9701, 0.6177], ["S", "1a", -0.029, 0.4783, 0.0048], ["S", "1a", 0.3414, 0.2895, 0.4144], ["S", "1a", 0.3698, 0.5913, 0.7661], ["S", "1a", 0.5559, 0.971, 0.1396]], "relaxed_in": "r²SCAN+rVV10", "starting_structure": "a calculated one from the Alexandria database"}, "values": {"largest_longitudinal_e_C_per_m2": 0.18, "largest_longitudinal_d_pC_per_N": 7.6, "largest_shear_d_pC_per_N": 18.7, "size_of_hydrostatic_d_pC_per_N": 8.2, "largest_longitudinal_g_mV_m_per_N": 137, "largest_thickness_coupling_k2_percent": 0.9, "largest_shear_thickness_coupling_k2_percent": 3.2, "largest_clamped_film_e31f_C_per_m2": 0.23, "largest_harvesting_figure_GPa": 0.78, "e_C_per_m2": {"e11": 0.12, "e12": 0.05, "e13": 0.14, "e14": -0.02, "e15": 0.01, "e16": 0.07, "e21": -0.1, "e22": 0.03, "e23": 0.03, "e24": -0.05, "e25": -0.02, "e26": -0.01, "e31": 0.08, "e32": -0.13, "e33": -0.1, "e34": 0.02, "e35": -0.02, "e36": -0.07}, "d_pC_per_N": {"d11": 4.0, "d12": -0.4, "d13": 3.2, "d14": 2.0, "d15": 6.1, "d16": 8.5, "d21": -7.8, "d22": 2.8, "d23": 1.8, "d24": -6.1, "d25": -3.9, "d26": -3.4, "d31": 8.8, "d32": -5.8, "d33": -6.3, "d34": -2.5, "d35": -4.8, "d36": -7.8}}, "ground_state": {"method": "r²SCAN+rVV10", "program": "dft", "energy_above_hull_meV_per_atom": 80, "magnetic_order": "none"}, "notes_on_the_results": {"notes": ["Elastic constants, with the atoms free and no field: C₁₁ = 35.2, C₁₂ = 24.5, C₁₃ = 28.2, C₂₂ = 56.9, C₂₃ = 13.6, C₃₃ = 66.8, C₄₄ = 12.2, C₅₅ = 17.7 and C₆₆ = 14.7 GPa, among others.", "The longitudinal e is largest in size along (x, y, z) = (−0.30, −0.64, 0.70), at −0.18 C/m². Of that, +0.13 comes from the electrons with the atoms held, and −0.31 from the atoms' shifts.", "A plate's most nearly longitudinal thickness vibration has a coupling k² of up to 0.9%, with the plate's normal along (x, y, z) = (0.93, 0.17, 0.32). Along it, the static permittivity with the cell held is 6.3, and the stiffness against stretching is 25 GPa. A shear thickness vibration's k² is up to 3.2%, with the normal along (x, y, z) = (0.74, −0.45, 0.49). Its motion is along (x, y, z) = (0.74, 0.66, −0.17), with an e of 0.11 C/m² in size and a stiffness at zero field of 7.2 GPa. The static permittivity along that normal is 6.0.", "In a film that its substrate holds in the plane, the transverse coefficient e₃₁,f, which is the charge on its faces for a stretch in the plane, is up to 0.23 C/m² in size, with the film's normal along (x, y, z) = (−0.54, 0.21, 0.82). With that normal, e₃₁,f is −0.23 C/m² for a stretch along (x, y, z) = (0.40, 0.92, 0.03), against −0.06 for one across that. Of the −0.23, −0.14 comes from the electrons with the atoms held, and −0.09 from the atoms' shifts, to which the vibration at 95 cm⁻¹ (83% S and 12% Sr, by kinetic energy) gives −0.10. The harvesting figure e₃₁,f²/ε is up to 0.78 GPa, with the normal along (x, y, z) = (0.13, −0.65, 0.75), where e₃₁,f is 0.22 C/m² in size and the film's relative permittivity is 7.1.", "In size, the largest longitudinal d is 7.6 pC/N, along (x, y, z) = (0.91, −0.08, 0.40). The largest voltage coefficient g of a plate with electrodes on its faces, which is d over the free crystal's permittivity, both along its normal, is 137 mV m/N, along (x, y, z) = (0.91, −0.09, 0.40). The largest shear coefficient of any cut is 18.7 pC/N in size, with the field along (x, y, z) = (0.00, −0.35, 0.94), and the shear in the plane normal to the field. The hydrostatic coefficient, which is the polarisation that an equal pressure on all sides gives, is 8.2 pC/N in size."]}, "run_times": {"this_property": ["r²SCAN+rVV10 finite-difference Γ-point phonons with their ground state (9 atoms, 75 k-points): 74 s on 16 vCPUs (AMD EPYC).", "r²SCAN DFPT permittivity and Born charges with their ground state (9 atoms, 75 k-points, further k-points of its own for the field's response): 9 s on 16 vCPUs (AMD EPYC).", "r²SCAN+rVV10 single point with Berry-phase polarisation, 13 runs (9 atoms, 80 k-points): 20 to 30 s each on 4 vCPUs (Intel Xeon), summing to 5.2 min.", "Together these used 43 vCPU-minutes."]}}